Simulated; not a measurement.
{"formula": "Be", "space_group": "P6_3/mmc", "property": "the optical frequencies, with the atoms that move in each", "method": {"name": "lattice dynamics at Γ, starting from the crystal as relaxed in HSEsol", "program": "our DFT code", "run_in": "HSEsol", "as_run": ["Our DFT code calculated the vibrations at Γ from displacements in HSEsol, for the relaxed crystal. No second code here has checked a metal's vibrations in a hybrid."], "in_general": "The harmonic frequencies at the zone centre of the primitive cell are calculated in the ground state's own method and magnetic order, for a metal or an insulator. They leave out the longitudinal shift, anharmonicity and the rest of the zone, so they can't show that a crystal is stable. Against 15 or more crystals' measurements, r²SCAN's and HSE06's highest frequency was typically 2 or 3% off, more if soft. Our DFT code gives the force constants, or VASP the forces on displaced atoms, from which our own scripts take them. The scripts impose the crystal's symmetry and the acoustic sum rule, and find the modes."}, "caution": "Some of these results are doubtful; see the notes after them.", "values": {"lowest_optical_vibration_at_Γ_in_cm⁻¹": 487, "highest_vibration_at_Γ_without_the_longitudinal_shift_in_cm⁻¹": 717}, "structure": {"cell": {"a": 2.259, "c": 3.541}, "sites": [["Be", "2c", "1/3", "2/3", 0.25]], "relaxed_in": "HSEsol", "starting_structure": "a measured one from the Crystallography Open Database"}, "notes_on_the_results": {"notes": ["Our DFT code calculated the vibrations at Γ from displacements in HSEsol, for the relaxed crystal. No second code here has checked a metal's vibrations in a hybrid.", "Optical vibrations at Γ in cm⁻¹: 487 (×2), 717.", "The root mean square of all the frequencies at Γ, with the three acoustic ones as zero, is 406 cm⁻¹."]}, "run_times": {"this_calculation": ["Our DFT code, HSEsol finite-difference Γ-point phonons with their ground state (2 atoms, 15,979 k-points): 3.9 min on 32 vCPUs (Intel Xeon).", "Our DFT code, r²SCAN single point with band energies (2 atoms, 3,179 k-points, bands at 874 k-points): 4 s on 4 vCPUs (Intel Xeon).", "Together these used 2.1 vCPU-hours."]}}